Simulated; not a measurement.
{"formula": "NaCoRhF6", "space_group": "P312", "property": "magnetic ground state among collinear orders", "method": {"name": "r²SCAN+U (U = 2.3 eV on Co)", "program": "dft", "known_error": "On oxides and halides with a U in our tests, it told rightly whether a magnet has a net moment or is an antiferromagnet in 158 of 184, missed measured ordered moments by 0.3 μB on average, and gave an order to 10 of 11 that really have none. Its competing phases and elements may have used any of our builds. Put on one zero, their energies agreed within 0.13 meV per atom in nine of ten, but about one magnetic run in fifty ended in another state."}, "notes": ["The moments are spins alone, and a site's is that within a sphere whose radius is about 0.4 of its atom's shortest bond.", "In our tests on five chlorides and bromides, the gap in r²SCAN with a U was up to 1.5 eV too narrow. We have tested no fluoride, whose gap may be several eV too narrow."], "caution": "Some of these results are doubtful; see the notes after them.", "structure": {"cell": {"a": 5.315, "c": 4.764}, "sites": [["Na", "1a", 0, 0, 0], ["Co", "1d", "1/3", "2/3", 0.5], ["Rh", "1f", "2/3", "1/3", 0.5], ["F", "6l", 0.3562, 0.0089, 0.7201]], "relaxed_in": "r²SCAN+U (U = 2.3 eV on Co)", "starting_structure": "a calculated one from the Alexandria database"}, "values": {"magnetic_order": "ferromagnetic", "kind_of_order_is_decided_in_this_method": false, "net_moment_μB_per_formula_unit": 3.0, "magnetisation_T": 0.3, "site_moments_μB": {"Co": 2.65}, "list_of_orders": [{"order": "spins opposed in all of the Co–Co pairs at 4.76 Å and none at 5.32 Å", "energy_meV_per_magnetic_atom": -0.1}, {"order": "spins opposed in none of the Co–Co pairs at 4.76 Å and 2/3 at 5.32 Å", "energy_meV_per_magnetic_atom": 0.0}, {"order": "spins opposed in all of the Co–Co pairs at 4.76 Å and 2/3 at 5.32 Å", "energy_meV_per_magnetic_atom": 0.0}, {"order": "spins opposed in half of the Co–Co pairs at 4.76 Å and 2/3 at 5.32 Å", "energy_meV_per_magnetic_atom": 0.0}, {"order": "parallel spins", "energy_meV_per_magnetic_atom": 0}]}, "ground_state": {"method": "r²SCAN+U", "program": "dft", "energy_above_hull_meV_per_atom": 5}, "notes_on_the_results": {"notes": ["By their coarse meshes of k-points, the list's energies can be several meV off.", "The lowest orders that were compared lie within 1 meV per magnetic atom of each other, so in this method the crystal would order only below about 10 K, if at all, unless other pairs of spins couple more strongly.", "The magnetic order is undecided, since the lowest states are too close to rank with confidence. One of them has opposed spins and no net moment, and the values are for another.", "No state is clearly lower than this one, of those found from six collinear starts. The list's distances and energies, per Co, are from rougher runs with fewer k-points, on the structure relaxed from parallel spins. With the full k-points, and relaxed only where that promised a gain, the best other state lies 0.1 meV per Co lower. That is so slight that parallel spins are shown by convention. The list leaves out the state without moments, which lies at +2908.", "The electrons with a U may settle in several states, and this is the lowest that a search found in this cell."]}}